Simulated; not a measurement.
{"formula": "SrGeOS", "space_group": "Pbcm", "property": "infrared spectrum", "method": {"name": "r²SCAN, from the harmonic vibrations at Γ and the Born charges", "program": "dft", "known_error": "In our tests of r²SCAN on 200 measured infrared and Raman lines of 41 crystals, half of the frequencies were within 1.6% and nine in ten within 7%, soft ones worst, but no intensity was compared with a measurement."}, "notes": ["By symmetry, the optical modes are 7Ag + 8B1g + 5B2g + 4B3g, seen in Raman spectra alone; 4B1u + 7B2u + 6B3u, seen in infrared spectra alone; and 4Au, seen in neither.", "Only a few kinds of bond are examined in naming a mode's motion, so it may also stretch others.", "The lines are at their harmonic, transverse frequencies. Stability away from Γ wasn't calculated. Intensities are areas, averaged over directions and for a mole of the formula as it's written. A relative one has the largest as 100, and is null where symmetry forbids the line. Brackets give the direction of the field that is absorbed. Only the main shares of the kinetic energy are given.", "The remaining notes are on the crystal's structure and ground state.", "The gap in r²SCAN is typically 20 to 30% too narrow, by our tests."], "structure": {"cell": {"a": 8.048, "b": 7.515, "c": 5.763}, "sites": [["Sr", "4d", 0.1869, 0.0075, 0.25], ["Ge", "4d", 0.4031, 0.6171, 0.25], ["O", "4c", 0.6909, 0.25, 0], ["S", "4d", 0.1776, 0.4137, 0.25]], "relaxed_in": "r²SCAN", "starting_structure": "a calculated one from the Open Quantum Materials Database"}, "values": {"infrared_active_lines": 17, "strongest_line_cm-1": 463, "its_intensity_km_per_mol": 727, "total_intensity_km_per_mol": 2300, "highest_polar_longitudinal_frequency_cm-1": 647, "lines": [{"frequency_cm-1": 53, "symmetry": "B1g", "relative_intensity": null, "raman_active": true, "kinetic_energy": "Ge 43%, Sr 39%"}, {"frequency_cm-1": 56, "symmetry": "B2u (∥ b)", "relative_intensity": 0, "raman_active": false, "kinetic_energy": "Sr 54%, Ge 25%, S 21%"}, {"frequency_cm-1": 57, "symmetry": "B2g", "relative_intensity": null, "raman_active": true, "kinetic_energy": "Ge 47%, Sr 33%"}, {"frequency_cm-1": 81, "symmetry": "Ag", "relative_intensity": null, "raman_active": true, "kinetic_energy": "Sr 50%, Ge 36%"}, {"frequency_cm-1": 94, "symmetry": "Au", "relative_intensity": null, "raman_active": false, "kinetic_energy": "Sr 76%"}, {"frequency_cm-1": 95, "symmetry": "B1g", "relative_intensity": null, "raman_active": true, "kinetic_energy": "Sr 58%, S 25%, Ge 16%"}, {"frequency_cm-1": 107, "symmetry": "B3u (∥ a)", "relative_intensity": 0, "raman_active": false, "kinetic_energy": "Sr 62%, Ge 24%"}, {"frequency_cm-1": 113, "symmetry": "Ag", "relative_intensity": null, "raman_active": true, "kinetic_energy": "Sr 66%, Ge 17%"}, {"frequency_cm-1": 115, "symmetry": "B3g", "relative_intensity": null, "raman_active": true, "kinetic_energy": "Sr 75%"}, {"frequency_cm-1": 120, "symmetry": "Ag", "relative_intensity": null, "raman_active": true, "kinetic_energy": "Sr 47%, Ge 44%"}, {"frequency_cm-1": 122, "symmetry": "B1g", "relative_intensity": null, "raman_active": true, "kinetic_energy": "Sr 54%, Ge 30%"}, {"frequency_cm-1": 130, "symmetry": "B1u (∥ c)", "relative_intensity": 0, "raman_active": false, "kinetic_energy": "Ge 50%, Sr 35%"}, {"frequency_cm-1": 135, "symmetry": "B2g", "relative_intensity": null, "raman_active": true, "kinetic_energy": "Sr 46%, Ge 41%"}, {"frequency_cm-1": 138, "symmetry": "B3u (∥ a)", "relative_intensity": 0, "raman_active": false, "kinetic_energy": "Sr 45%, Ge 25%, S 19%"}, {"frequency_cm-1": 144, "symmetry": "B2u (∥ b)", "relative_intensity": 3, "raman_active": false, "kinetic_energy": "Sr 68%, Ge 23%"}, {"frequency_cm-1": 148, "symmetry": "B3u (∥ a)", "relative_intensity": 12, "raman_active": false, "kinetic_energy": "S 38%, Sr 32%, Ge 28%"}, {"frequency_cm-1": 151, "symmetry": "B2u (∥ b)", "relative_intensity": 5, "raman_active": false, "kinetic_energy": "S 44%, Sr 34%, Ge 20%"}, {"frequency_cm-1": 164, "symmetry": "B1g", "relative_intensity": null, "raman_active": true, "kinetic_energy": "Sr 47%, S 38%"}, {"frequency_cm-1": 166, "symmetry": "B3g", "relative_intensity": null, "raman_active": true, "kinetic_energy": "Ge 57%, O 29%"}, {"frequency_cm-1": 178, "symmetry": "Ag", "relative_intensity": null, "raman_active": true, "kinetic_energy": "S 63%, Sr 18%"}, {"frequency_cm-1": 179, "symmetry": "Au", "relative_intensity": null, "raman_active": false, "kinetic_energy": "Ge 59%, O 30%"}, {"frequency_cm-1": 198, "symmetry": "B3u (∥ a)", "relative_intensity": 10, "raman_active": false, "kinetic_energy": "S 42%, Ge 37%, Sr 18%"}, {"frequency_cm-1": 203, "symmetry": "Ag", "relative_intensity": null, "raman_active": true, "kinetic_energy": "Ge 42%, S 37%, Sr 18%"}, {"frequency_cm-1": 213, "symmetry": "B2u (∥ b)", "relative_intensity": 10, "raman_active": false, "kinetic_energy": "Ge 52%, S 46%"}, {"frequency_cm-1": 220, "symmetry": "B1g", "relative_intensity": null, "raman_active": true, "kinetic_energy": "Ge 50%, S 47%"}, {"frequency_cm-1": 223, "symmetry": "B1u (∥ c)", "relative_intensity": 5, "raman_active": false, "kinetic_energy": "S 48%, O 36%"}, {"frequency_cm-1": 224, "symmetry": "B2g", "relative_intensity": null, "raman_active": true, "kinetic_energy": "O 51%, S 39%"}, {"frequency_cm-1": 253, "symmetry": "Au", "relative_intensity": null, "raman_active": false, "kinetic_energy": "S 79%, Sr 18%"}, {"frequency_cm-1": 257, "symmetry": "B3g", "relative_intensity": null, "raman_active": true, "kinetic_energy": "S 80%, Sr 17%"}, {"frequency_cm-1": 259, "symmetry": "B2g", "relative_intensity": null, "raman_active": true, "kinetic_energy": "O 45%, S 39%"}, {"frequency_cm-1": 260, "symmetry": "B1u (∥ c)", "relative_intensity": 44, "raman_active": false, "kinetic_energy": "O 57%, S 27%"}, {"frequency_cm-1": 261, "symmetry": "B2u (∥ b)", "relative_intensity": 32, "raman_active": false, "kinetic_energy": "S 61%, Ge 35%"}, {"frequency_cm-1": 264, "symmetry": "B1g", "relative_intensity": null, "raman_active": true, "kinetic_energy": "S 60%, Ge 37%"}, {"frequency_cm-1": 299, "symmetry": "Ag", "relative_intensity": null, "raman_active": true, "kinetic_energy": "S 74%, Ge 21%"}, {"frequency_cm-1": 300, "symmetry": "B3u (∥ a)", "relative_intensity": 16, "raman_active": false, "kinetic_energy": "S 80%, Ge 19%"}, {"frequency_cm-1": 352, "symmetry": "B2u (∥ b)", "relative_intensity": 16, "raman_active": false, "kinetic_energy": "O 93%"}, {"frequency_cm-1": 354, "symmetry": "B1g", "relative_intensity": null, "raman_active": true, "kinetic_energy": "O 95%"}, {"frequency_cm-1": 358, "symmetry": "Au", "relative_intensity": null, "raman_active": false, "kinetic_energy": "O 68%, Ge 30%"}, {"frequency_cm-1": 360, "symmetry": "B3g", "relative_intensity": null, "raman_active": true, "kinetic_energy": "O 69%, Ge 28%"}, {"frequency_cm-1": 426, "symmetry": "B3u (∥ a)", "relative_intensity": 15, "raman_active": false, "kinetic_energy": "O 67%, Ge 32%"}, {"frequency_cm-1": 441, "symmetry": "Ag", "relative_intensity": null, "raman_active": true, "kinetic_energy": "O 66%, Ge 29%"}, {"frequency_cm-1": 463, "symmetry": "B1u (∥ c)", "relative_intensity": 100, "raman_active": false, "kinetic_energy": "O 92%", "motion": "stretches Ge–O"}, {"frequency_cm-1": 469, "symmetry": "B2g", "relative_intensity": null, "raman_active": true, "kinetic_energy": "O 92%", "motion": "stretches Ge–O"}, {"frequency_cm-1": 605, "symmetry": "B2u (∥ b)", "relative_intensity": 47, "raman_active": false, "kinetic_energy": "O 92%", "motion": "stretches Ge–O"}, {"frequency_cm-1": 627, "symmetry": "B1g", "relative_intensity": null, "raman_active": true, "kinetic_energy": "O 90%", "motion": "stretches Ge–O"}]}, "ground_state": {"method": "r²SCAN", "program": "dft", "energy_above_hull_meV_per_atom": 105, "magnetic_order": "none"}, "notes_on_the_results": {"notes": ["The Born charges, as means over directions and each element's atoms, are 2.38 for Sr, 2.22 for Ge, −2.39 for O and −2.21 for S. A line's dipole needn't follow from the mean Born charges, since their principal values run from 1.48 to 2.69 for Ge, from −4.40 to −1.19 for O and from −3.03 to −1.74 for S."]}, "run_times": {"this_property": ["r²SCAN DFPT Γ-point phonons, permittivity and Born charges with their ground state (16 atoms, 48 k-points, further k-points of its own for the field's response): 94 s on 16 vCPUs (Intel Xeon)."]}}